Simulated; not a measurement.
{"formula": "Na2SrMnV2O8", "space_group": "P2_1/c", "property": "effective masses", "method": {"name": "r²SCAN+U without spin–orbit coupling or phonons, as the bare bands' conductivity masses, averaged over each edge's carriers at 300 K", "program": "The DFT code and BoltzTraP2 26.3.1"}, "notes": ["A carrier's mass is the harmonic mean over directions.", "The distance to the next band is the least at one k-point, among the states within 0.1 eV of the edge.", "A density-of-states mass is that of one band with both spins which would hold as many carriers.", "The moments are held in their order, which a real crystal may have lost at 300 K. Another order, even of nearly the same energy, can halve or double a heavy mass.", "Values are capped at 50 mₑ. A heavier mass is only rough, and the interpolation's noise can make it far too light.", "These masses can depend strongly on the U, and with the same U two codes differed by a quarter in one of our tests. Real carriers in such a crystal may hop as small polarons, which are left out.", "Coordinates of k are in the reciprocal axes of the conventional cell.", "The remaining notes are on the crystal's structure and ground state.", "In our tests on oxides of divalent Mn or Ni, the gap in r²SCAN with a U was mostly too narrow, by up to 1.8 eV.", "r²SCAN+U can choose the wrong magnetic order, or give one to a crystal that really has none."], "caution": "Some of these results are doubtful; see the notes after them.", "structure": {"cell": {"a": 13.763, "b": 5.542, "c": 9.631, "beta": 90.06}, "sites": [["Na", "4e", 0.084, 0.0308, 0.3182], ["Na", "4e", 0.415, 0.5282, 0.1489], ["Sr", "4e", 0.2493, 0.567, 0.4582], ["Mn", "2a", 0, 0, 0], ["Mn", "2b", 0.5, 0, 0], ["V", "4e", 0.1363, 0.0215, 0.6467], ["V", "4e", 0.3632, 0.0387, 0.3159], ["O", "4e", 0.0733, 0.0155, 0.8011], ["O", "4e", 0.0852, 0.6853, 0.0352], ["O", "4e", 0.1244, 0.1888, 0.0823], ["O", "4e", 0.246, 0.0223, 0.3639], ["O", "4e", 0.2515, 0.5604, 0.1831], ["O", "4e", 0.3801, 0.0009, 0.1395], ["O", "4e", 0.4091, 0.1849, 0.8626], ["O", "4e", 0.4263, 0.6784, 0.9074]], "relaxed_in": "r²SCAN+U (U = 1.7 eV on Mn and 1 eV on V)", "starting_structure": "a measured one from the Crystallography Open Database"}, "values": {"electron_mass_mₑ": 9.6, "electron_masses_by_direction_mₑ": {"along c": 5.5, "along b": 9.1, "along a": "over 50"}, "electron_density_of_states_mass_mₑ": 10, "effective_density_of_conduction_states_at_300_K_per_cm3": 8.3e+20, "conduction_bottom_at": "zone-boundary point k = (0.5, 0.5, −0.5)", "distance_to_the_next_conduction_band_of_its_spin_eV": 0.0, "distance_to_the_conduction_bottom_of_the_other_spin_eV": 0.02, "hole_mass_mₑ": 5.5, "hole_masses_by_direction_mₑ": {"along c": 2.4, "along b": 7.8, "along a": "over 50"}, "hole_density_of_states_mass_mₑ": 3.2, "effective_density_of_valence_states_at_300_K_per_cm3": 1.4e+20, "valence_top_at": "Γ", "distance_to_the_next_valence_band_of_its_spin_eV": 0.09, "distance_to_the_valence_top_of_the_other_spin_eV": 1.83}, "ground_state": {"method": "r²SCAN+U", "program": "dft", "energy_above_hull_meV_per_atom": 0, "magnetic_order": "ferromagnetic", "kind_of_order_is_decided_in_this_method": false}, "notes_on_the_results": {"notes": ["Electrons, whose edge lies at the zone-boundary point k = (0.5, 0.5, −0.5): 5.46 mₑ along c, 9.11 along b and 52 along a, with a harmonic mean of 9.61. Their density-of-states mass, that of one band with both spins which would hold as many carriers as all their valleys do, is 10.3 mₑ. Two bands of one spin meet at the edge, to within 5 meV. The other spin's edge lies about 0.02 eV higher.", "Holes, whose edge lies at Γ: 2.39 mₑ along c, 7.78 along b and over 2700 along a, with a harmonic mean of 5.48. Their density-of-states mass, that of one band with both spins which would hold as many carriers as all their valleys do, is 3.15 mₑ. At the edge's own wavevector, the next band of its spin lies 0.27 eV lower. Among the states within 0.1 eV of the edge, that vertical distance falls to about 0.09 eV. The other spin's edge lies about 1.83 eV lower.", "The remaining notes are on the crystal's structure and ground state.", "The magnetic order is undecided, since the lowest states are too close to rank with confidence."], "on_the_method": {"known_error": "We have no test on magnets or on bands as narrow as its electrons' and holes', whose masses depend strongly on the functional and the U, and whose real carriers often hop as small polarons."}}, "run_times": {"this_property": ["r²SCAN+U single point with band energies, 10 runs (56 atoms, 60 k-points, spin-polarised): from 29 s (bands at 2 k-points) to 6.6 min (bands at 160 k-points) on 16 vCPUs, summing to 31 min.", "BoltzTraP2, band interpolation and Boltzmann transport (56 atoms, 36 bands, 428 irreducible k-points): 6 s on 4 vCPUs (AMD EPYC).", "Together these used 8.2 vCPU-hours."]}}